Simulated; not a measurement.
{"formula": "YCoP", "space_group": "P6_3/mmc", "property": "magnetocrystalline anisotropy and orbital moments", "method": {"name": "r²SCAN with spin–orbit coupling, in the projected form, by second variation, summed by tetrahedra", "program": "dft", "known_error": "On 20 ferromagnetic metals in our tests, given their measured structures and orders, it had the measured easy direction for 16 and the anisotropy constant within a factor of two for 10, but another order can reverse its sign. r²SCAN has no unique form for spins that can tilt. On 60 random magnets with small cells, in the DFT code but with smearing, older PAW data and coarser k-meshes, the spin–orbit part in its multicollinear form, which we trust less, differed from the projected form's by a median of 21%, and had the other sign for 6. In the projected form, second variation came within 10% of self-consistent runs for 56 of the 58 of those that had both."}, "notes": ["The anisotropy is for 0 K, and includes the dipolar energy. We haven't tested the orbital moments against measurements.", "An element's sites are numbered as they come in the structure.", "The remaining notes are on the crystal's structure and ground state.", "r²SCAN puts the magnetic metals Cr, Fe and Co too low in energy beside many of their compounds, so one that has been made can seem unstable, most of all where that element is among its competing phases.", "r²SCAN can give a metal moments that are too large, or that the real one lacks, and can choose the wrong order."], "caution": "The crystal's structure or ground state is in some doubt; see the notes after the results.", "structure": {"cell": {"a": 3.825, "c": 15.955}, "sites": [["Y", "2a", 0, 0, 0], ["Y", "2b", 0, 0, 0.25], ["Co", "4f", "1/3", "2/3", 0.1277], ["P", "4f", "1/3", "2/3", 0.624]], "relaxed_in": "r²SCAN", "starting_structure": "a guess, made by putting other elements into another crystal's structure, and relaxing or resizing it with learned potentials"}, "values": {"anisotropy_constant_MJ_per_m3": -0.68, "anisotropy_energy_meV_per_magnetic_atom": -0.22, "easy_plane_at_right_angles_to": "c", "direction_is_clear_of_the_k_point_error": true, "spin_magnetisation_T": 0.13, "orbital_moments_μB": {"spins along c": {"Y1": -0.01, "Y2": -0.009, "Co": 0.047}, "spins along a": {"Y1": -0.008, "Y2": -0.006, "Co": 0.055}}}, "ground_state": {"method": "r²SCAN", "program": "dft", "energy_above_hull_meV_per_atom": 169, "magnetic_order": "ferromagnetic", "kind_of_order_is_decided_in_this_method": false}, "notes_on_the_results": {"notes": ["Spin–orbit coupling is added to the collinear state by second variation. In r²SCAN the spin moments within atomic spheres are Y1 −0.10, Y2 −0.07, Co 0.74 μB.", "The spins lie in the plane at right angles to c. Along c they cost 0.216 meV per magnetic atom more, so K = −0.68 MJ/m³, to within about 0.04 from the k-points and how they are summed.", "In meV per magnetic atom, the energy along a less that along c is made of −0.211 from spin–orbit coupling in second variation with smearing, −0.002 from removing the smearing and −0.002 from the dipolar fields between the atoms (without a sample's shape). Half the change in each element's spin–orbit energy is Y −0.052, Co −0.151, P +0.002. That splits what two elements cause together equally between them, and would add up to the first part if second order were exact.", "Orbital moments are means over a site's atoms, projected on orthogonalised (Löwdin) atomic orbitals, in second variation, and positive where parallel to the atom's spin.", "The anisotropy field 2|K|/M would be 13.4 T, but no field, magnetic hardness or energy product is given as a value where μ₀M is under 0.2 T.", "The dipolar part is summed over the spin density of the run without spin–orbit coupling. It leaves out each atom's field on itself, taking an atom to be all the points that lie nearest to it. With touching spheres as the atoms, it would be −0.004 meV per magnetic atom, in place of −0.002.", "In its projected form, r²SCAN sees the spin density only along the direction that is being tested, so a tilt of the spins away from that direction has no exchange field.", "The finest k-mesh has 8,100 points. The directions' energies are summed on it by tetrahedra, which have no smearing but converge more slowly with the k-mesh. The density, the spin and orbital moments and the elements' shares have a Gaussian smearing of 0.1 eV. The PAW data and the cutoff, of 561 eV, are the defaults of the DFT code.", "The remaining notes are on the crystal's structure and ground state.", "Another structure of this formula, one from Alexandria in space group I4_1md, lies 6 meV per atom below the crystal.", "The magnetic order is undecided, since the lowest states are too close to rank with confidence."]}, "run_times": {"this_property": ["r²SCAN single point (12 atoms, 300 k-points, spin-polarised): 37 s on 4 vCPUs (Intel Xeon).", "NumPy and SciPy, dipolar sum over the spin density: 11 s on 4 vCPUs (Intel Xeon).", "r²SCAN single point with force-theorem magnetic anisotropy, continued from the converged state, 2 runs (12 atoms, 300 k-points, spin-polarised): 5.6 min (2,400-point k-mesh for the non-self-consistent bands) and 13 min (8,100-point k-mesh for the non-self-consistent bands) on 4 vCPUs (Intel Xeon).", "Together these used 77 vCPU-minutes."]}}